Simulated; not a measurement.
{"formula": "Cs2AgLaI6", "space_group": "P-3m1", "property": "orbital make-up of the electronic states", "method": {"name": "r²SCAN+rVV10, with Löwdin's projections of the states", "program": "our DFT code", "known_error": "In our tests on 61 crystals, our DFT code and VASP agreed within 0.05 eV on a centre and 1 point on a share nine times in ten, but another choice of orbitals often changes a share by 10 to 60% of itself, and typically moves a centre by 0.1 eV, or by 0.3 for an early metal's d and 0.7 for a metal's p."}, "notes": ["Our DFT code projects the states on free atoms' orbitals, made orthogonal by Löwdin's method, and our own script averages over energy, so counts and shares are approximate.", "A shell's centre is the mean energy of the middle 80% of its filled states, over all its element's atoms, and its marks are the means around their 10% and 90% points. Its count includes its share of the bonds, so a formally empty shell has one too.", "Energies are from the valence-band top, and states are counted down to −12 eV, or −17 for Cs 5p, La 5d and I 5p. A shell may have gaps between its marks, so its centre is a mean and needn't be a level. Weight in a distant band can pull a mark far out, and the centre too.", "The shares of the highest filled and the lowest empty state are means over any states that are degenerate with them. Those within 0.3 eV can differ, since a flatter band nearby can outweigh that state.", "The rest of the states lies in shells that aren't named, such as most elements' outer s, or in no orbital, as between the atoms. Most metals' empty p shells aren't projected on, so their neighbours' counts and shares take in part of that weight.", "The empty d shell of Cs isn't projected on, so the other atoms' shares take in part of that weight.", "The d shell of La is wide enough to take in part of the neighbours' states, so its weight in the filled states can be too high.", "The f shell of La is empty in the free atom, so its count is mixed in from other states, and its weight in the filled states depends much on the projection.", "r²SCAN puts the empty f levels of La too low, so their share of the lowest empty states can be too high.", "These states are calculated without spin–orbit coupling, which would split Cs 5p and I 5p.", "The remaining notes are on the crystal's structure and ground state.", "r²SCAN+rVV10 puts Cu's and Ag's filled d levels too high, so such a compound's gap is typically 1 to 2 eV too narrow, and can close."], "structure": {"cell": {"a": 8.431, "c": 7.103}, "sites": [["Cs", "2d", "1/3", "2/3", 0.2501], ["Ag", "1a", 0, 0, 0], ["La", "1b", 0, 0, 0.5], ["I", "6i", 0.1739, 0.8261, 0.76]], "relaxed_in": "r²SCAN+rVV10", "starting_structure": "a calculated one from the Alexandria database"}, "values": {"filled_shells": {"Cs 5p": {"electrons_per_atom": 6.0, "centre_eV": -7.95, "lower_mark_eV": -8.0, "upper_mark_eV": -7.9}, "Ag 4d": {"electrons_per_atom": 9.9, "centre_eV": -2.83, "lower_mark_eV": -3.4, "upper_mark_eV": -1.1}, "La 5d": {"electrons_per_atom": 1.9, "centre_eV": null, "lower_mark_eV": null, "upper_mark_eV": -1.2}, "La 4f": {"electrons_per_atom": 0.2, "centre_eV": -1.15, "lower_mark_eV": -3.3, "upper_mark_eV": -0.4}, "I 5p": {"electrons_per_atom": 5.5, "centre_eV": -1.66, "lower_mark_eV": -3.0, "upper_mark_eV": -0.6}}, "shares_within_0.3_eV_of_the_valence_band_top_percent": {"I 5p": 77, "Ag 4d": 19, "La 5d": 2, "La 4f": 1, "the rest": 1}, "shares_within_0.3_eV_of_the_conduction_band_bottom_percent": {"La 4f": 40, "La 5d": 21, "I 5p": 13, "Ag 4d": 1, "the rest": 26}, "shares_of_the_highest_filled_state_percent": {"I 5p": 79, "Ag 4d": 18, "La 4f": 1, "the rest": 1}, "shares_of_the_lowest_empty_state_percent": {"La 5d": 36, "I 5p": 20, "La 4f": 4, "Ag 4d": 2, "the rest": 39}}, "ground_state": {"method": "r²SCAN+rVV10", "program": "our DFT code", "energy_above_hull_meV_per_atom": 6, "magnetic_order": "none"}, "notes_on_the_results": {"notes": ["Part of La 5d lies far down, among the s bands, which pull its lower mark down to −10.5 eV, and can pull its centre too, which comes out at −2.88 eV, so neither is given as a value.", "The highest energy at which Cs 5p holds most of the states is −7.87 eV, and the next band begins 4.05 eV above that."]}, "run_times": {"this_property": ["Our DFT code, r²SCAN+rVV10 single point with density of states (10 atoms, 4×4×4 k-mesh, 8×8×8 k-mesh for the density of states): 36 s on 16 vCPUs (Intel Xeon)."]}}